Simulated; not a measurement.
{"formula": "Al2V4O9", "space_group": "C2/c", "property": "electronic permittivity and Born charges", "method": {"name": "HSE06 perturbation theory, with the ions held, on the structure from r²SCAN+U (U = 1 eV on V), in its magnetic order", "program": "dft", "known_error": "In our tests of HSE06 on 15 magnetic insulators, beside four in which it gave no value or didn't finish, the electronic permittivity was typically 6% from the measured one, and no crystal's mean error was much over 10%, except in two compounds of Eu, whose values were 20 and 51% too high."}, "notes": ["The indices and the reflectance, at normal incidence, hold well below the gap and above the vibrations, and the polarisability is by Clausius and Mossotti's relation. A single permittivity is a mean over directions, and the single index and the reflectance follow from the mean electronic permittivity. The principal indices are listed lowest first, and the birefringence is their spread.", "Tensors have x along a and y in the plane of a and b, and a Born tensor is that of the atom at its site's listed position, with a row for each direction of the field. An element's sites are numbered in the structure's order.", "The structure's stability wasn't tested in HSE06.", "The remaining notes are on the crystal's structure and ground state.", "In our tests on oxides, the gap in r²SCAN with a U missed measured ones by 0.5 eV on average, and was about as often too wide as too narrow.", "r²SCAN+U can choose the wrong magnetic order, or give one to a crystal that really has none.", "With a U, an order of the d orbitals can distort a crystal far more than it really does."], "caution": "Some of these results are doubtful; see the notes after them.", "structure": {"cell": {"a": 8.612, "b": 4.951, "c": 13.522, "beta": 90.79}, "sites": [["Al", "8f", 0.001, 0.0047, 0.1504], ["V", "8f", 0.1643, 0.5, 0.0169], ["V", "8f", 0.165, 0.4909, 0.8139], ["O", "4e", 0, 0.2917, 0.25], ["O", "8f", 0.0098, 0.3272, 0.914], ["O", "8f", 0.1467, 0.1419, 0.7525], ["O", "8f", 0.1605, 0.1953, 0.4141], ["O", "8f", 0.1735, 0.1471, 0.0859]], "relaxed_in": "r²SCAN+U (U = 1 eV on V)", "starting_structure": "a calculated one from the Alexandria database"}, "values": {"electronic_permittivity": 4.79, "refractive_index": 2.19, "principal_refractive_indices": [2.144, 2.178, 2.24], "birefringence": 0.096, "reflectance_below_the_gap": 0.139, "electronic_polarisability_Å3_per_formula_unit": 19.2, "electronic_permittivity_tensor": [[4.74, 0, 0.02], [0, 5.02, 0], [0.02, 0, 4.6]], "born_charges_e": [{"site": "Al", "mean": 3.23, "tensor": [[3.29, -0.09, -0.01], [-0.16, 3.19, -0.12], [0.09, 0.02, 3.21]]}, {"site": "V1", "mean": 3.53, "tensor": [[3.55, -0.15, -0.05], [0.42, 3.72, 0], [-0.15, -0.18, 3.34]]}, {"site": "V2", "mean": 3.64, "tensor": [[3.57, 0.07, 0.05], [0.13, 3.95, 0.15], [0.24, 0.15, 3.4]]}, {"site": "O1", "mean": -2.39, "tensor": [[-2.83, 0, -0.96], [0, -2.15, 0], [-1.07, 0, -2.19]]}, {"site": "O2", "mean": -2.18, "tensor": [[-2.64, 0.16, 0.59], [-0.15, -1.7, -0.19], [0.57, -0.44, -2.21]]}, {"site": "O3", "mean": -2.41, "tensor": [[-2.31, 0.05, 0.36], [0.06, -2.66, -0.7], [0.24, -0.87, -2.27]]}, {"site": "O4", "mean": -2.35, "tensor": [[-2.06, 0.37, -0.54], [0.54, -2.82, 0.32], [-0.47, 0.1, -2.17]]}, {"site": "O5", "mean": -2.26, "tensor": [[-1.98, 0.21, 0.07], [0.52, -2.6, 0.46], [0.02, 0.74, -2.2]]}]}, "ground_state": {"method": "r²SCAN+U", "program": "dft", "energy_above_hull_meV_per_atom": 30, "magnetic_order": "antiferromagnetic", "kind_of_order_is_decided_in_this_method": false}, "notes_on_the_results": {"notes": ["Where the gap without exact exchange is narrow or closed, as it is here, HSE06's electronic permittivity can be far off.", "The remaining notes are on the crystal's structure and ground state.", "The crystal's relaxation began in space group P-3c1 with 30 atoms in the primitive cell, and didn't keep that symmetry.", "The magnetic order is undecided, since the states that were compared may fill their orbitals differently.", "In rougher runs, whose k-points may differ, another magnetic order lies only 2.2 meV per V above the one that is given, and has a gap in r²SCAN+U that is about 0.5 eV wider.", "Against the structure on which the magnetic orders were first compared, the lowest one's relaxation shifts atoms by up to 0.05 Å."]}, "run_times": {"this_property": ["HSE06 single point (60 atoms, 16 k-points, spin-polarised): 74 min on 16 vCPUs (AMD EPYC).", "HSE06 DFPT permittivity and Born charges with their ground state (60 atoms, 16 k-points, spin-polarised): 6.6 h on 32 vCPUs (AMD EPYC).", "Together these used 230 vCPU-hours."]}}